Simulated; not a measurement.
{"formula": "Th2S3", "space_group": "Pnma", "property": "relaxed structure and ground state", "method": {"name": "optB88-vdW", "program": "VASP 6.6.1", "in_general": "The crystal is relaxed with density functional theory in VASP, a plane-wave PAW code, using optB88-vdW, a nonlocal van der Waals functional, with spin. DFT starts from a learned potential's guess (PET-MAD or PET-OMat) where that lies near the starting structure, and from the starting structure too where the guess goes far. A few collinear magnetic orders are tried wherever a moment survives, and the relaxation keeps the starting symmetry unless such an order lowers it. All this is at 0 K, for perfectly ordered crystals, without zero-point energy, spin–orbit coupling or a Hubbard U. VASP gives the energies, forces and stresses, and our own optimiser moves the atoms and the cell, with the stress corrected for the finite cutoff."}, "notes": ["Thorium has no stable isotope, so this crystal is radioactive."], "values": {"volume_Å3_per_atom": 23.48, "density_g_per_cm3": 7.92, "formation_energy_eV_per_atom": -2.119, "band_gap_eV": 0.0, "magnetic_order": "none"}, "structure": {"cell": {"a": 10.904, "b": 3.938, "c": 10.937}, "sites": [["Th", "4c", 0.017, 0.25, 0.1841], ["Th", "4c", 0.1956, 0.25, 0.5138], ["S", "4c", 0.1247, 0.25, 0.9441], ["S", "4c", 0.2793, 0.25, 0.204], ["S", "4c", 0.4476, 0.25, 0.8766]], "relaxed_in": "optB88-vdW", "starting_structure": "a calculated one from the Materials Project", "before_relaxation": {"space_group": "Pnma", "cell": {"a": 10.877, "b": 3.933, "c": 10.972}, "sites": [["Th", "4c", 0.0184, 0.25, 0.1841], ["Th", "4c", 0.1953, 0.25, 0.5145], ["S", "4c", 0.1241, 0.25, 0.9446], ["S", "4c", 0.2811, 0.25, 0.2023], ["S", "4c", 0.4469, 0.25, 0.8764]]}}, "notes_on_the_results": {"notes": ["Relaxed Th₂S₃: space group Pnma, 20 atoms in the primitive cell, 23.48 Å³ per atom, 7.92 g/cm³", "Neighbours: Th1 has 7 S (4 at 2.87, 1 at 2.88 and 2 at 2.91 Å) and 2 Th at 3.94 Å. Th2 has 8 S (7 at 2.88 to 2.96 and 1 at 3.51 Å). S1 has 5 Th (2 at 2.87 and 3 at 2.88 Å). S2 has 5 Th (2 at 2.87, 2 at 2.88 and 1 at 3.51 Å). S3 has 5 Th (2 at 2.91, 2 at 2.93 and 1 at 2.96 Å).", "Formation energy: −2.119 eV per atom, from fcc Th (space group Fm-3m) and orthorhombic S₈ (space group Fddd).", "Magnetism: no moments. No lower state came from starting with parallel spins.", "Band gap (optB88-vdW): none, so it is a metal. The density of states at the Fermi level, averaged over about 0.1 eV, is 0.66 per eV per atom."]}, "run_times": {"this_calculation": ["VASP, optB88-vdW single point, 4 runs (20 atoms): from 2.3 min (12 k-points, spin-polarised, light settings) to 6.9 min (48 k-points, light settings) on 32 vCPUs, summing to 17 min.", "The learned potential PET-OMat, finite-difference Hessian to precondition DFT's relaxation (20 atoms): 15 s on 4 vCPUs (Intel Xeon).", "VASP, optB88-vdW relaxation (20 atoms, 40 k-points, 5 steps): 8.7 min on 32 vCPUs (AMD EPYC).", "VASP, optB88-vdW single point with band energies (20 atoms, 90 k-points, bands at 65 k-points): 7.5 min on 32 vCPUs (AMD EPYC).", "Together these used 17 vCPU-hours."]}}